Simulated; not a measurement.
{"formula": "Nb2V3W", "space_group": "R-3m", "property": "orbital make-up of the electronic states", "method": {"name": "r²SCAN, with Löwdin's projections of the states", "program": "our DFT code", "known_error": "In our tests on 61 crystals, our DFT code and VASP agreed within 0.05 eV on a centre and 1 point on a share nine times in ten, but another choice of orbitals often changes a share by 10 to 60% of itself, and typically moves a centre by 0.1 eV, or by 0.3 for an early metal's d and 0.7 for a metal's p."}, "notes": ["Our DFT code projects the states on free atoms' orbitals, made orthogonal by Löwdin's method, and our own script averages over energy, so counts and shares are approximate.", "A shell's centre is the mean energy of the middle 80% of its filled states, over all its element's atoms, and its marks are the means around their 10% and 90% points. Its count includes its share of the bonds, so a formally empty shell has one too.", "Energies are from the Fermi level, and states are counted down to −17 eV. A shell may have gaps between its marks, so its centre is a mean and needn't be a level. Weight in a distant band can pull a mark far out, and the centre too.", "Densities of states are of both spins, and are converged to about 5%, except beside narrow peaks and in dips. Those at the Fermi level are averaged over about 0.1 eV, so beside a steep edge they take in its tail.", "The rest of the states lies in shells that aren't named, such as most elements' outer s, or in no orbital, as between the atoms. Most metals' empty p shells aren't projected on, so their neighbours' counts and shares take in part of that weight.", "These states are calculated without spin–orbit coupling, which would split W 5d."], "values": {"filled_shells": {"Nb 4d": {"electrons_per_atom": 4.2, "centre_eV": -1.57, "lower_mark_eV": -3.4, "upper_mark_eV": -0.4}, "V 3d": {"electrons_per_atom": 3.9, "centre_eV": -1.32, "lower_mark_eV": -3.2, "upper_mark_eV": -0.3}, "W 5d": {"electrons_per_atom": 5.1, "centre_eV": -2.09, "lower_mark_eV": -3.5, "upper_mark_eV": -0.7}}, "states_at_the_fermi_level_per_eV_per_atom": 0.44, "mean_states_per_eV_per_atom_in_ranges_from_the_fermi_level": {"−1.5 to 0 eV": 1.77, "−0.3 to 0 eV": 1.34, "0 to 0.3 eV": 0.29, "0 to 1.5 eV": 0.8}, "shares_at_the_fermi_level_percent": {"V 3d": 62, "Nb 4d": 14, "W 5d": 5, "the rest": 19}, "states_at_the_fermi_level_per_eV_per_atom_of_its_element": {"Nb 4d": 0.19, "V 3d": 0.54, "W 5d": 0.12}}, "structure": {"cell": {"a": 5.097, "c": 12.538}, "sites": [["Nb", "6c", 0, 0, 0.3755], ["V", "9d", 0.5, 0, 0.5], ["W", "3a", 0, 0, 0]], "relaxed_in": "r²SCAN", "starting_structure": "a calculated one from the Alexandria database"}, "ground_state": {"method": "r²SCAN", "program": "our DFT code", "energy_above_hull_meV_per_atom": 0, "magnetic_order": "none"}, "notes_on_the_results": {"notes": ["Within 1.5 eV of the Fermi level the density of states, per eV and atom and averaged over about 0.1 eV, is highest (2.87) at −1.05 eV. It stays above half of that from −1.33 to −0.12 eV. Within 1.5 eV of the Fermi level it is lowest (0.28) at +0.15 eV."]}, "run_times": {"this_property": ["Our DFT code, r²SCAN single point with density of states (6 atoms, 9×9×9 k-mesh, 16×16×16 k-mesh for the density of states): 12 s on 16 vCPUs (AMD EPYC)."]}}